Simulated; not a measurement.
{"formula": "MgRh2Sn", "space_group": "P4/mmm", "property": "plasma frequency and Fermi velocity", "method": {"name": "r²SCAN", "program": "The DFT code and BoltzTraP2 26.3.1", "known_error": "In our tests on 28 metals, its plasma frequencies missed the measured ones by 13% in the median and were mostly too high, most of all in the magnets Fe and FeSn, at 1.7 and 2.6 times the measured."}, "notes": ["BoltzTraP2 interpolated the bands from 720 irreducible k-points. The sums over the Fermi surface are at 300 K, without spin–orbit coupling. The plasma frequency is Drude's, unscreened. All electrons are taken to have one mean free path λ, which isn't calculated. Correlations that make electrons heavier are left out."], "structure": {"cell": {"a": 4.354, "c": 3.285}, "sites": [["Mg", "1a", 0, 0, 0], ["Rh", "2e", 0, 0.5, 0.5], ["Sn", "1c", 0.5, 0.5, 0]], "relaxed_in": "r²SCAN", "starting_structure": "a calculated one from the Open Quantum Materials Database"}, "values": {"plasma_frequency_eV": 3.67, "rms_fermi_velocity_1e5_m_per_s": 5.68, "resistivity_times_mean_free_path_1e-16_ohm_m2": 23.9, "lowest_plasma_frequency_eV": 3.25, "highest_plasma_frequency_eV": 4.4, "resistivity_times_mean_free_path_along_best_axis_1e-16_ohm_m2": 15.6, "resistivity_times_mean_free_path_along_worst_axis_1e-16_ohm_m2": 32.6}, "ground_state": {"method": "r²SCAN", "program": "dft", "energy_above_hull_meV_per_atom": 32, "magnetic_order": "none"}, "notes_on_the_results": {"notes": ["The plasma frequency is 3.25 eV in the ab plane and 4.40 along c, with a root mean square of 3.67. On their own k-mesh, these sums have 0.25 states per eV and atom at the Fermi level.", "The resistivity times λ is 32.6 × 10⁻¹⁶ Ω m² in the ab plane and 15.6 along c, with a harmonic mean of 23.9.", "The remaining notes are on the crystal's structure and ground state.", "The crystal lies 32 meV per atom above another structure of this formula, one from the Materials Project in space group Fm-3m."]}, "run_times": {"this_property": ["r²SCAN single point with band energies, 5 runs (4 atoms, 686 k-points): from 7 s (bands at 120 k-points) to 21 s (bands at 720 k-points) on 4 vCPUs, summing to 73 s.", "BoltzTraP2, band interpolation and Boltzmann transport, 3 runs (4 atoms, 5 bands): from 10 s (294 irreducible k-points) to 15 s (720 irreducible k-points) on 4 vCPUs (AMD EPYC), summing to 36 s.", "Together these used 7.3 vCPU-minutes."]}}